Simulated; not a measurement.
{"formula": "V3B2", "space_group": "P4/mbm", "property": "Raman spectrum", "method": {"name": "harmonic modes at Γ, from force constants by perturbation theory in r²SCAN", "program": "The DFT code, with our own scripts for the modes and their symmetries", "known_error": "In our tests on 8 metals, half of 23 measured Raman lines were met within 2.1%, but three were 13 to 15% off."}, "notes": ["The lines' areas aren't calculated.", "The k-points can move a metal's low modes far: in our tests a denser mesh raised one by half in one metal, and made a large imaginary one real in another."], "caution": "Some of these results are doubtful; see the notes after them.", "structure": {"cell": {"a": 5.701, "c": 3.007}, "sites": [["V", "2a", 0, 0, 0], ["V", "4h", 0.1783, 0.6783, 0.5], ["B", "4g", 0.3892, 0.8892, 0]], "relaxed_in": "r²SCAN", "starting_structure": "a measured one from the Crystallography Open Database"}, "values": {"lines_allowed_by_symmetry": 8, "strongest_line_cm-1": null, "strongest_line_percent_of_area": null, "strongest_line_efficiency_1e-9_per_cm_per_sr": null, "total_efficiency_1e-9_per_cm_per_sr": null, "lines": [{"frequency_cm-1": 244, "symmetry": "B1g", "kinetic_energy_and_motion": "V 98%"}, {"frequency_cm-1": 286, "symmetry": "A1g", "kinetic_energy_and_motion": "V 98%"}, {"frequency_cm-1": 286, "symmetry": "Eg", "kinetic_energy_and_motion": "V 98%"}, {"frequency_cm-1": 356, "symmetry": "B2g", "kinetic_energy_and_motion": "V 100%"}, {"frequency_cm-1": 552, "symmetry": "Eg", "kinetic_energy_and_motion": "B 98%; turns B₂ groups"}, {"frequency_cm-1": 615, "symmetry": "B1g", "kinetic_energy_and_motion": "B 98%; turns B₂ groups"}, {"frequency_cm-1": 734, "symmetry": "A1g", "kinetic_energy_and_motion": "B 98%; stretches B–B"}, {"frequency_cm-1": 771, "symmetry": "B2g", "kinetic_energy_and_motion": "B 100%; stretches B–B"}], "optical_modes_by_where_symmetry_allows_them": {"Raman": "2A1g + 2B1g + 2B2g + 2Eg", "infrared": "2A2u + 5Eu", "neither Raman nor infrared": "A1u + 2A2g + 2B1u"}}, "ground_state": {"method": "r²SCAN", "program": "dft", "energy_above_hull_meV_per_atom": 0, "magnetic_order": "none"}, "notes_on_the_results": {"notes": ["In r²SCAN the crystal has no gap, so any laser would be in resonance.", "A separate calculation of its harmonic spectrum, by frozen waves, found no imaginary mode at its own wavevectors."]}, "run_times": {"this_property": ["r²SCAN DFPT Γ-point phonons with their ground state (10 atoms, 882 k-points): 12 min on 16 vCPUs (Intel Xeon)."]}}